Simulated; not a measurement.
{"formula": "Tl2Ag2HgF6", "space_group": "C2/m", "property": "relaxed structure and formation energy", "method": {"name": "r²SCAN", "program": "our DFT code", "known_error": "On oxides and halides in our tests, it missed measured formation enthalpies by 0.07 eV per atom and volumes by 1% on average. Its competing phases and elements may have used any of our builds. Put on one zero, their energies agreed within 0.13 meV per atom in nine of ten, but about one magnetic run in fifty ended in another state."}, "notes": ["A learned potential took the relaxation's first steps, and DFT finished it. No distortion of lower symmetry was looked for, except any that an order of spins or orbitals brings, so the crystal may be unstable against one.", "The values with spin–orbit coupling rest on a further run, with no atom moved. All the others leave it out. In our tests on six compounds, our DFT code and VASP differed by 0.01 eV per atom on average in the coupling's effect on the formation energy.", "The hull is built from a list of measured and predicted phases of these elements, in the same method. Most of those were relaxed by a learned potential and then loosely by DFT, which in a few left the potential's cell as it was.", "In our tests the cohesive energies of 22 transition metals missed by 0.4 eV per atom on average, and a compound carries its elements' errors in proportion.", "Without spin–orbit coupling, which lowers free atoms of Tl, Pb, Bi and Po, the cohesive energy is too high.", "A label such as F1 counts that element's sites, in the structure's order.", "The formation energy is relative to hcp Tl, fcc Ag, solid Hg and F₂ molecules.", "Our list of phases has no other structure of this formula, so none was compared.", "r²SCAN puts Cu's and Ag's filled d levels too high, so such a compound's gap is typically 1 to 2 eV too narrow, and can close."], "values": {"formation_energy_eV_per_atom": -1.526, "energy_above_hull_meV_per_atom": 56, "cohesive_energy_eV_per_atom": 2.95, "band_gap_eV": 2.34, "gap_is_direct": false, "least_direct_gap_eV": 2.51, "density_g_per_cm3": 8.1, "volume_Å3_per_atom": 17.5, "magnetic_order": "none", "formation_energy_with_spin_orbit_eV_per_atom": -1.489, "band_gap_with_spin_orbit_eV": 2.29, "least_direct_gap_with_spin_orbit_eV": 2.45, "dimensions_of_bonding": 3, "is_polar": false, "nearest_neighbours_Å": {"Ag–F": 2.22, "Hg–F": 2.3, "Tl–F": 2.55}, "neighbours": {"Tl": "5 F (1 at 2.55, 2 at 2.64 and 2 at 2.73 Å) and 1 Ag at 2.87 Å [2 more F at 3.07 Å]", "Ag": "5 F (1 at 2.22, 2 at 2.33 and 2 at 2.81 Å), 1 Ag at 2.79 Å and 1 Tl at 2.87 Å", "Hg": "6 F (2 at 2.30 and 4 at 2.32 Å) [HgF₆ octahedron, angles 75 to 105°]", "F1": "1 Ag at 2.22 Å, 1 Hg at 2.30 Å and 1 Tl at 2.55 Å", "F2": "1 Hg at 2.32 Å, 2 Ag at 2.33 and 2.81 Å and 2 Tl at 2.64 and 2.73 Å"}, "shortest_distances_of_other_pairs_Å": {"Tl–Hg": 3.58, "Tl–Tl": 3.68, "Ag–Hg": 3.82}, "lowest_mixture_of_other_formulas": [{"formula": "Tl3AgF6", "space_group": "P2_1/c", "share_of_atoms": 0.559, "formation_energy_eV_per_atom": -1.841, "structure_is_from": "Alexandria"}, {"formula": "HgF", "space_group": "I4/mmm", "share_of_atoms": 0.182, "formation_energy_eV_per_atom": -1.358, "structure_is_from": "the Materials Project"}, {"formula": "Ag2F", "space_group": "P-3m1", "share_of_atoms": 0.147, "formation_energy_eV_per_atom": -0.847, "structure_is_from": "the Materials Project"}, {"formula": "TlAg2F5", "space_group": "Pnma", "share_of_atoms": 0.112, "formation_energy_eV_per_atom": -1.617, "structure_is_from": "Alexandria"}], "energy_above_that_mixture_meV_per_atom": 56}, "structure": {"cell": {"a": 11.861, "b": 6.046, "c": 6.037, "beta": 117.22}, "sites": [["Tl", "4i", 0.252, 0, 0.8285], ["Ag", "4i", 0.4007, 0, 0.5637], ["Hg", "2a", 0, 0, 0], ["F", "4i", 0.2178, 0, 0.2165], ["F", "8j", 0.0653, 0.2572, 0.7975]], "relaxed_in": "r²SCAN", "before_relaxation": {"source": "a calculated one from the Alexandria database", "space_group": "C2/m", "cell": {"a": 11.975, "b": 6.329, "c": 6.321, "beta": 118.28}, "sites": [["Tl", "4i", 0.2558, 0, 0.8449], ["Ag", "4i", 0.4028, 0, 0.5731], ["Hg", "2a", 0, 0, 0], ["F", "4i", 0.2234, 0, 0.2273], ["F", "8j", 0.0615, 0.2568, 0.8087]]}}, "notes_on_the_results": {"notes": ["Through its 5 F, Tl shares faces with 1 Ag and 1 Hg, edges with 2 Tl and 1 Ag, and corners with 4 Ag and 2 Hg. Through its 5 F, Ag shares faces with 1 Tl and 1 Ag, an edge with 1 Tl, and corners with 4 Tl and 5 Hg. Through its 6 F, Hg shares faces with 2 Tl, and corners with 4 Tl and 10 Ag.", "No moments survive from a start with parallel spins.", "The band gap is indirect, from a point near k = (1, 0.38, −0.5) to the zone-boundary point k = (1, 0, 0). The least direct gap lies at a point near k = (1.13, 0, −0.15). Here k is in the reciprocal axes of the conventional cell."]}, "run_times": {"relaxation_and_ground_state": ["The learned potential PET-MAD, first guess at the structure, which DFT may not use (11 atoms): 14 s on 4 vCPUs (AMD EPYC).", "Our DFT code, r²SCAN single point, 3 runs (11 atoms): from 9 s (32 k-points) to 22 s (192 k-points) on 4 vCPUs (Intel Xeon), summing to 45 s.", "Our DFT code, r²SCAN relaxation (11 atoms, 60 k-points, 6 steps): 35 s on 4 vCPUs (Intel Xeon).", "Our DFT code, r²SCAN single point with band energies (11 atoms, 48 k-points, bands at 104 k-points): 11 s on 16 vCPUs (Intel Xeon).", "Our DFT code, r²SCAN single point with band energies, 3 runs (11 atoms, 48 k-points): from 13 s (bands at 41 k-points) to 18 s (bands at 27 k-points) on 4 vCPUs (Intel Xeon), summing to 45 s.", "Our DFT code, r²SCAN+SOC single point with band energies (11 atoms, 32 k-points, bands at 13 k-points): 9 s on 16 vCPUs (Intel Xeon).", "Together these used 15 vCPU-minutes."]}}